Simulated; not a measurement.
{"formula": "AgBiIn4Se8", "space_group": "R3m", "property": "optical response and colour of a metal", "method": {"name": "r²SCAN+rVV10", "program": "dft", "known_error": "In our tests on 21 metals, its reflectance near 633 nm missed the measured one by 4 percentage points in the median, but by 19 to 28 in copper, TiN and AuAl₂, and in an earlier test by 38 in VN."}, "notes": ["The spectrum is that of independent particles, without local fields or spin–orbit coupling. The free electrons' damping isn't calculated, but taken as 0.1 eV. The transitions between bands are smeared by 0.1 eV, and their lifetimes, which would smooth peaks and dips, are left out.", "A reflectance is a flat surface's at normal incidence, and the colour is that of its mirror reflection in daylight. They and ε are means over polarisations. The film is free-standing and has that mean ε, and the sunlight is AM1.5G. The sphere is far smaller than the wavelength, and a value for a range is a mean over photon energy.", "The remaining notes are on the crystal's structure and ground state.", "r²SCAN+rVV10 puts Cu's and Ag's filled d levels too high, so such a compound's gap is typically 0.6 to 1.1 eV too narrow, and can close."], "caution": "Some of these results are doubtful; see the notes after them.", "values": {"unscreened_plasma_energy_of_free_electrons_eV": null, "polarisation_of_plasmon_and_onset": "none, as they are those of the mean ε", "lowest_plasmon_eV": null, "interband_onset_eV": 0.36, "reflectance_percent": {"450 nm": 34, "550 nm": 32, "633 nm": 32, "650 nm": 32}, "permittivity_at_633_nm": {"ε1": 12, "ε2": 3.2}, "interband_ε2": {"0.5 eV": 2.6, "0.75 eV": 1.4, "1 eV": 0.98, "1.25 eV": 0.97, "1.5 eV": 2.0, "2 eV": 3.4, "3 eV": 7.5, "5 eV": 9.6}, "colour_CIELAB": {"L*": 64, "a*": 0, "b*": -2, "C*": 2}, "sunlight_absorbed_by_an_opaque_piece_percent": 69, "daylight_through_a_10_nm_film_percent": 53, "width_of_hyperbolic_range_eV": 0.0, "absorption_of_a_small_sphere_in_water_um2_per_um3": {"400 to 700 nm": 5.1, "700 to 1350 nm": 1.1}, "mean_interband_ε2_from_800_to_2500_nm": 1.4}, "structure": {"cell": {"a": 8.112, "c": 19.965}, "sites": [["Ag", "3a", 0, 0, 0], ["Bi", "3a", 0, 0, 0.3657], ["In", "3a", 0, 0, 0.7483], ["In", "9b", 0.1589, 0.8411, 0.2068], ["Se", "3a", 0, 0, 0.1295], ["Se", "3a", 0, 0, 0.6136], ["Se", "9b", 0.1601, 0.8399, 0.4633], ["Se", "9b", 0.1713, 0.8287, 0.9486]], "relaxed_in": "r²SCAN+rVV10", "starting_structure": "a calculated one from the Alexandria database"}, "ground_state": {"method": "r²SCAN+rVV10", "program": "dft", "energy_above_hull_meV_per_atom": 22, "magnetic_order": "none"}, "notes_on_the_results": {"notes": ["In this method it is a semimetal, whose few free carriers depend on how the Fermi level is smeared. Their plasma energy comes out about 0.2 eV, which is too rough to count as a value, and the plasmon gets none either.", "Up to 8 eV, the mean ε₂ of the transitions between bands has local peaks of 2.6 at 0.5 eV and 15 at 4.0 eV. It first reaches 1 at 0.36 eV.", "The absorption of a small sphere of it in water has no strong, clear peak between 0.5 and 5 eV, but rises to 47 μm² per μm³ by 5 eV. The sphere's plasmon needs ε₁ near −3.5 and a small ε₂.", "From 4.44 eV to 5.32 eV, ε₁ is negative for one polarisation and positive for another. But to count as hyperbolic it has to be larger in size than ε₂ in both, and no such range is 0.05 eV wide. Within that stretch it comes nearest at 4.92 eV, where ε is 2.1 + 9.9i across c and −1.1 + 9.0i along c."]}, "run_times": {"this_property": ["r²SCAN+rVV10 single point with independent-particle optics (14 atoms, 196 k-points, 212 bands, k·p interpolation between the k-points): 70 s on 16 vCPUs (AMD EPYC)."]}}